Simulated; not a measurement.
{"formula": "La4ZnAl2", "space_group": "R-3m", "property": "orbital make-up of the electronic states", "method": {"name": "r²SCAN, with Löwdin's projections of the states", "program": "our DFT code", "known_error": "In our tests on 61 crystals, our DFT code and VASP agreed within 0.05 eV on a centre and 1 point on a share nine times in ten, but another choice of orbitals often changes a share by 10 to 60% of itself, and typically moves a centre by 0.1 eV, or by 0.3 for an early metal's d and 0.7 for a metal's p."}, "notes": ["Our DFT code projects the states on free atoms' orbitals, made orthogonal by Löwdin's method, and our own script averages over energy, so counts and shares are approximate.", "A shell's centre is the mean energy of the middle 80% of its filled states, over all its element's atoms, and its marks are the means around their 10% and 90% points. Its count includes its share of the bonds, so a formally empty shell has one too.", "In our tests against measurement (in arXiv:1505.05245 and arXiv:2007.11150), r²SCAN put the d states of Zn and Cd 1.6 to 3.2 eV too high.", "Energies are from the Fermi level, and states are counted down to −12 eV, or −17 for La 5d, Zn 3d and Al 3p. A shell may have gaps between its marks, so its centre is a mean and needn't be a level. Weight in a distant band can pull a mark far out, and the centre too.", "Densities of states are of both spins, and are converged to about 5%, except beside narrow peaks and in dips. Those at the Fermi level are averaged over about 0.1 eV, so beside a steep edge they take in its tail.", "The rest of the states lies in shells that aren't named, such as most elements' outer s, or in no orbital, as between the atoms. Most metals' empty p shells aren't projected on, so their neighbours' counts and shares take in part of that weight.", "The d shell of La is wide enough to take in part of the neighbours' states, so its weight in the filled states and at the Fermi level can be too high.", "The f shell of La is empty in the free atom, so its count is mixed in from other states, and its weight in the filled states and at the Fermi level depends much on the projection."], "values": {"filled_shells": {"La 5d": {"electrons_per_atom": 2.3, "centre_eV": -1.39, "lower_mark_eV": -4.4, "upper_mark_eV": -0.2}, "La 4f": {"electrons_per_atom": 0.1, "centre_eV": -0.86, "lower_mark_eV": -3.0, "upper_mark_eV": -0.2}, "Zn 3d": {"electrons_per_atom": 10.0, "centre_eV": -7.19, "lower_mark_eV": -7.2, "upper_mark_eV": -7.2}, "Al 3p": {"electrons_per_atom": 2.2, "centre_eV": -1.16, "lower_mark_eV": -2.4, "upper_mark_eV": -0.3}}, "states_at_the_fermi_level_per_eV_per_atom": 0.95, "mean_states_per_eV_per_atom_in_ranges_from_the_fermi_level": {"−1.5 to 0 eV": 1.02, "−0.3 to 0 eV": 1.05, "0 to 0.3 eV": 0.91, "0 to 1.5 eV": 1.06}, "shares_at_the_fermi_level_percent": {"La 5d": 70, "Al 3p": 17, "La 4f": 5, "the rest": 8}, "states_at_the_fermi_level_per_eV_per_atom_of_its_element": {"La 5d": 1.16, "La 4f": 0.083, "Zn 3d": 0.011, "Al 3p": 0.57}}, "structure": {"cell": {"a": 5.341, "c": 25.889}, "sites": [["La", "6c", 0, 0, 0.1267], ["La", "6c", 0, 0, 0.3779], ["Zn", "3a", 0, 0, 0], ["Al", "6c", 0, 0, 0.2517]], "relaxed_in": "r²SCAN", "starting_structure": "a calculated one from the Alexandria database"}, "ground_state": {"method": "r²SCAN", "program": "our DFT code", "energy_above_hull_meV_per_atom": 101, "magnetic_order": "none"}, "notes_on_the_results": {"notes": ["Within 1.5 eV of the Fermi level the density of states, per eV and atom and averaged over about 0.1 eV, is highest (1.87) at +1.15 eV. Within 1.5 eV of the Fermi level it is lowest (0.56) at +0.75 eV."]}, "run_times": {"this_property": ["Our DFT code, r²SCAN single point with density of states (7 atoms, 8×8×8 k-mesh, 15×15×15 k-mesh for the density of states): 39 s on 16 vCPUs (Intel Xeon)."]}}